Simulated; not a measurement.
{"material": "amorphous SiO₂/largely crystalline HfO₂ with an oxide layer of 75% Nd and 25% Mo", "family": "dipole layers between amorphous silica and largely crystalline hafnia", "design": {"dopant": "Nd", "codopant": "Mo", "share": 25}, "added_cations_1e14_per_cm2": {"Mo": 1.81, "Nd": 5.44}, "method": "Learned potentials made this structure. NEP89 quenched the two films, and PET-MAD relaxed them, and then, with every mass set to 25 u, melted the middle of the stack at 5000 K, held it at 3200 K for 4.5 ps, cooled it to 1400 K in 9 ps and then to 100 K, and relaxed it. r²SCAN in our DFT code at 500 eV (PAW, Γ point, dipole correction) then relaxed it for up to 12 steps, towards 0.12 eV/Å. Atoms tagged 0 stayed where the potentials put them, and those tagged 2 moved as one body. The undoped stacks' and crystalline oxides' values were calculated beforehand in our DFT code, with the same PAW files. A threshold shift is the vacuum step of a blank, which is the same stack with a layer of HfO₂, less this stack's. The learned potential is poor for open 4f shells, so it melted La in place of Nd, and only the DFT relaxation tells the two apart. There Nd is trivalent, with its 4f electrons held in the core, so their levels are left out of the gap.", "check_against_measurements": "This method missed its check: for six elements, differences between mean shifts were 0.32 V off, where 0.25 was allowed and predicting no change gives 0.44. That supports a large change's direction, and not its size. The other quantities are unchecked. No measured shift was compared for Mo. No measured shift was compared for Nd.", "limits": "There is no silicon channel, gate metal or fixed charge, and the layer was put at the interface by hand. The potentials have no explicit long-range electrostatics. PET-MAD's energies favour large dipoles more than r²SCAN's do, so it probably exaggerates differences between layers. The slab's free faces can set its gap. The melt's height is fixed by an assumed volume for each oxide, which the added thickness mostly repeats.", "note": "This is one small glass. Its step scatters from glass to glass by 0.6 to 1.2 V, depending on the layer, so only the mean of many is a prediction. A state's shares are as our DFT code divides it among the atoms, and another division would give other shares.", "caution": "Some of these results are doubtful; see the notes after them.", "zero_of_the_shifts": "The blank only adds HfO₂ to HfO₂, which should shift nothing, yet its vacuum step lies 0.26 ± 0.05 V from that of the stack with no layer, for an unknown cause. So the zero of these shifts is unsure by about that much, and those from the blank were mostly more negative than the measured ones.", "threshold_shift_of_all_cells_V": {"mean": -0.444, "standard_error": 0.076, "cells": 126, "mean_from_the_stack_with_no_layer": -0.181}, "r2SCAN": {"vacuum_step_hafnia_less_silica_eV": -2.439, "slab_gap_eV": 2.406, "highest_filled_state_shares": {"O": 0.95, "Si": 0.03, "Hf": 0.0, "Nd": 0.02, "Mo": 0.0}, "lowest_empty_state_shares": {"O": 0.43, "Si": 0.0, "Hf": 0.03, "Nd": 0.03, "Mo": 0.51}, "threshold_shift_V": 0.663, "largest_force_left_eV_per_angstrom": 0.11, "dopants": {"Mo": {"effective_coordination_number": 3.93, "oxygen_bond_angstrom": 1.798, "share_of_its_oxygens_on_Si": 0.0, "share_of_its_oxygens_on_Hf": 0.5}, "Nd": {"effective_coordination_number": 4.98, "oxygen_bond_angstrom": 2.387, "share_of_its_oxygens_on_Si": 0.64, "share_of_its_oxygens_on_Hf": 0.44}}, "Si_O_Si_bridges": 38, "oxygens_on_one_Si": 20, "O_O_bonds": 0}, "structure_from_the_learned_potentials": {"cell_angstrom": [10.5, 10.5, 30.0], "elements": "O O Si O Si Si Si O O O O Si O O O O O O O Si O Si O Si O Si Si O O Si O Si O O O O O Si O O Si O Si Si O O Si O O O O Si Si O O O Si O Si O O O O O O O O Si O Si Si O O O O O Hf O O Hf Hf Hf O O Hf O O O O O Hf O O Hf Hf Hf Hf O O O O O Hf O Hf O O O Hf O O O O O O O Hf Hf Hf Hf Hf O Hf Hf O O O O O O Hf O O Hf O O O Hf O O Hf O O O Nd Nd O O O O Nd O O O O Nd O Nd O Mo O Nd Mo O O O O", "tags": "10101110010010010110101010010010010000111011101000000100111001110110001011212111111121122221121212111121122121122222111111212111111121111221111111111111111111111111111", "positions_angstrom": [[3.241, 1.088, 9.77], [4.858, 1.587, 7.546], [4.912, 6.702, 9.458], [4.294, 5.002, 6.624], [5.276, 2.165, 11.57], [2.821, 0.636, 11.258], [4.082, 5.082, 11.88], [9.667, 4.363, 6.028], [8.791, 8.791, 8.172], [4.202, 1.032, 12.047], [9.619, 6.216, 7.692], [8.195, 3.984, 6.649], [5.194, 6.023, 12.72], [8.882, 0.385, 5.077], [7.023, 5.058, 6.293], [0.944, 3.201, 13.692], [2.601, 3.229, 5.812], [2.178, 9.678, 11.374], [1.602, 1.639, 11.742], [2.325, 1.642, 5.913], [7.796, 6.049, 12.009], [7.65, 1.052, 5.923], [3.406, 7.982, 14.066], [9.894, 7.629, 8.428], [5.955, 0.772, 16.542], [5.708, 5.776, 6.881], [1.197, 8.036, 6.152], [10.371, 5.502, 12.957], [0.794, 8.129, 7.75], [0.125, 5.529, 6.598], [5.843, 7.437, 10.618], [8.999, 10.402, 8.177], [2.305, 1.253, 7.516], [4.054, 5.629, 10.357], [0.942, 1.291, 5.17], [7.701, 0.554, 7.475], [5.988, 5.991, 8.468], [3.509, 1.893, 8.423], [10.016, 9.578, 19.334], [8.392, 3.651, 12.672], [4.97, 1.166, 15.28], [0.524, 9.231, 5.3], [6.439, 6.966, 12.077], [4.214, 8.773, 15.193], [1.735, 5.427, 14.828], [8.339, 3.732, 8.246], [1.278, 4.757, 13.43], [3.242, 3.494, 8.432], [4.696, 9.592, 6.989], [5.389, 7.23, 6.219], [7.774, 2.646, 5.87], [4.857, 0.524, 6.288], [4.173, 8.086, 6.896], [9.734, 1.279, 12.737], [3.883, 7.493, 8.39], [3.593, 0.827, 5.304], [0.772, 1.661, 13.146], [8.516, 7.997, 17.935], [8.724, 5.174, 13.068], [1.544, 5.079, 7.258], [6.196, 0.616, 5.389], [1.281, 0.624, 14.253], [4.12, 10.39, 14.794], [10.101, 7.634, 10.019], [0.556, 6.672, 5.531], [9.13, 0.483, 9.679], [2.54, 5.071, 12.419], [10.387, 0.167, 5.657], [2.803, 8.039, 6.036], [2.924, 4.26, 7.027], [8.097, 8.829, 13.948], [10.269, 0.291, 7.267], [5.029, 2.808, 21.672], [8.443, 1.214, 22.005], [6.074, 4.558, 23.099], [2.96, 0.957, 20.458], [1.8, 6.304, 24.076], [5.03, 6.332, 21.672], [5.87, 2.102, 14.317], [1.554, 6.35, 20.316], [8.479, 6.381, 16.447], [7.071, 9.504, 16.937], [5.837, 9.161, 18.355], [8.432, 8.021, 22.179], [9.485, 1.056, 23.854], [8.538, 2.768, 19.475], [0.521, 8.062, 20.97], [6.073, 1.057, 23.107], [8.271, 2.805, 24.201], [3.129, 8.056, 24.038], [6.962, 6.31, 22.481], [3.874, 4.962, 16.978], [3.859, 2.243, 15.846], [1.8, 9.801, 24.08], [4.062, 8.065, 22.203], [6.963, 2.807, 22.482], [1.978, 2.787, 20.242], [8.269, 6.3, 24.196], [3.862, 0.33, 17.822], [0.418, 1.261, 20.309], [7.717, 6.302, 20.478], [3.139, 2.765, 18.493], [9.486, 4.556, 23.841], [0.478, 9.286, 16.238], [8.804, 2.622, 17.277], [3.125, 1.054, 24.027], [0.048, 2.798, 23.138], [8.192, 8.169, 15.452], [6.963, 9.808, 22.484], [8.487, 4.36, 21.979], [2.532, 6.36, 22.213], [8.268, 9.802, 24.207], [0.047, 6.303, 23.14], [0.047, 9.802, 23.149], [6.072, 8.057, 23.108], [0.76, 4.551, 24.914], [4.066, 4.594, 22.153], [4.078, 1.028, 22.196], [3.87, 8.764, 18.431], [8.995, 4.73, 19.883], [7.962, 1.786, 13.661], [6.761, 1.639, 12.026], [9.485, 8.056, 23.85], [8.901, 8.006, 20.204], [3.127, 4.558, 24.026], [3.104, 8.213, 20.323], [0.497, 4.314, 20.112], [2.537, 9.786, 22.264], [4.744, 6.878, 18.748], [8.302, 2.684, 15.406], [0.314, 8.209, 17.848], [5.038, 9.804, 21.652], [0.759, 1.056, 24.923], [8.923, 0.789, 19.898], [5.71, 1.549, 19.393], [9.548, 8.624, 13.227], [5.856, 3.254, 17.237], [1.799, 2.803, 24.074], [0.758, 8.05, 24.921], [7.713, 9.744, 20.535], [1.449, 9.887, 20.457], [2.979, 4.674, 20.36], [1.845, 9.555, 18.52], [2.544, 2.839, 22.191], [7.91, 2.617, 10.044], [1.795, 0.747, 16.486], [3.244, 8.521, 16.518], [5.802, 4.482, 19.526], [0.282, 2.578, 17.158], [5.729, 8.568, 15.677], [1.168, 7.951, 14.481], [5.604, 2.542, 10.046], [10.07, 6.483, 19.392], [6.493, 5.795, 16.846], [1.869, 6.82, 18.376], [1.457, 4.811, 17.038], [8.853, 4.695, 17.731], [5.349, 4.228, 15.101], [7.754, 10.369, 14.325], [5.266, 5.339, 18.138], [10.485, 6.662, 16.436], [10.39, 9.522, 11.168], [4.768, 1.914, 18.043], [8.359, 0.671, 17.86], [4.701, 3.608, 12.256], [6.873, 8.217, 13.007], [8.248, 5.53, 14.6]]}, "structure_after_r2SCAN": {"cell_angstrom": [10.5, 10.5, 30.0], "elements": "O O Si O Si Si Si O O O O Si O O O O O O O Si O Si O Si O Si Si O O Si O Si O O O O O Si O O Si O Si Si O O Si O O O O Si Si O O O Si O Si O O O O O O O O Si O Si Si O O O O O Hf O O Hf Hf Hf O O Hf O O O O O Hf O O Hf Hf Hf Hf O O O O O Hf O Hf O O O Hf O O O O O O O Hf Hf Hf Hf Hf O Hf Hf O O O O O O Hf O O Hf O O O Hf O O Hf O O O Nd Nd O O O O Nd O O O O Nd O Nd O Mo O Nd Mo O O O O", "tags": "10101110010010010110101010010010010000111011101000000100111001110110001011212111111121122221121212111121122121122222111111212111111121111221111111111111111111111111111", "positions_angstrom": [[3.266, 1.051, 9.752], [4.858, 1.587, 7.546], [4.907, 6.72, 9.429], [4.294, 5.002, 6.624], [5.224, 2.241, 11.553], [2.768, 0.701, 11.242], [4.066, 5.162, 11.848], [9.667, 4.363, 6.028], [8.791, 8.791, 8.172], [4.114, 1.159, 12.057], [9.619, 6.216, 7.692], [8.195, 3.984, 6.649], [5.167, 6.118, 12.696], [8.882, 0.385, 5.077], [7.023, 5.058, 6.293], [0.852, 3.314, 13.564], [2.601, 3.229, 5.812], [2.097, 9.761, 11.424], [1.546, 1.742, 11.631], [2.325, 1.642, 5.913], [7.732, 6.157, 11.887], [7.65, 1.052, 5.923], [3.27, 8.06, 13.909], [9.894, 7.629, 8.428], [5.79, 0.882, 16.416], [5.708, 5.776, 6.881], [1.197, 8.036, 6.152], [10.308, 5.574, 12.706], [0.794, 8.129, 7.75], [0.125, 5.529, 6.598], [5.777, 7.533, 10.568], [8.999, 10.402, 8.177], [2.305, 1.253, 7.516], [4.059, 5.646, 10.324], [0.942, 1.291, 5.17], [7.701, 0.554, 7.475], [5.988, 5.991, 8.468], [3.509, 1.893, 8.423], [9.822, 9.755, 19.188], [8.314, 3.727, 12.49], [4.842, 1.267, 15.125], [0.524, 9.231, 5.3], [6.388, 7.072, 12.009], [4.061, 8.882, 15.023], [1.531, 5.581, 14.691], [8.339, 3.732, 8.246], [1.183, 4.864, 13.285], [3.242, 3.494, 8.432], [4.696, 9.592, 6.989], [5.389, 7.23, 6.219], [7.774, 2.646, 5.87], [4.857, 0.524, 6.288], [4.173, 8.086, 6.896], [9.668, 1.369, 12.632], [3.883, 7.493, 8.39], [3.593, 0.827, 5.304], [0.705, 1.77, 13.027], [8.349, 8.137, 17.778], [8.674, 5.251, 12.883], [1.544, 5.079, 7.258], [6.196, 0.616, 5.389], [1.223, 0.761, 14.149], [4.016, 10.489, 14.616], [10.119, 7.674, 10.018], [0.556, 6.672, 5.531], [9.113, 0.505, 9.676], [2.526, 5.137, 12.381], [10.387, 0.167, 5.657], [2.803, 8.039, 6.036], [2.924, 4.26, 7.027], [8.053, 8.954, 13.835], [10.269, 0.291, 7.267], [4.811, 3.011, 21.493], [8.216, 1.413, 21.843], [5.849, 4.759, 22.927], [2.759, 1.141, 20.279], [1.575, 6.505, 23.904], [4.811, 6.53, 21.496], [5.796, 2.211, 14.225], [1.328, 6.491, 20.159], [8.346, 6.478, 16.252], [6.902, 9.622, 16.78], [5.668, 9.281, 18.21], [8.209, 8.219, 22.014], [9.26, 1.256, 23.681], [8.364, 2.942, 19.313], [0.347, 8.245, 20.808], [5.848, 1.258, 22.934], [8.046, 3.006, 24.028], [2.904, 8.257, 23.865], [6.737, 6.511, 22.308], [3.686, 5.079, 16.705], [3.701, 2.33, 15.661], [1.575, 10.002, 23.907], [3.845, 8.267, 22.035], [6.738, 3.007, 22.309], [1.773, 2.957, 20.06], [8.044, 6.501, 24.024], [3.68, 0.473, 17.648], [0.219, 1.44, 20.153], [7.5, 6.492, 20.326], [2.967, 2.949, 18.32], [9.262, 4.757, 23.668], [0.311, 9.444, 16.084], [8.748, 2.774, 17.137], [2.9, 1.254, 23.854], [-0.177, 2.998, 22.965], [8.055, 8.259, 15.312], [6.738, 10.008, 22.312], [8.267, 4.549, 21.812], [2.32, 6.55, 22.047], [8.043, 10.002, 24.034], [-0.178, 6.504, 22.968], [-0.178, 10.002, 22.977], [5.847, 8.258, 22.935], [0.535, 4.752, 24.741], [3.845, 4.796, 21.986], [3.857, 1.23, 22.029], [3.694, 8.912, 18.247], [8.786, 4.909, 19.715], [7.907, 1.89, 13.565], [6.695, 1.65, 11.977], [9.26, 8.257, 23.677], [8.689, 8.188, 20.035], [2.902, 4.758, 23.853], [2.947, 8.422, 20.146], [0.291, 4.483, 19.943], [2.324, 9.985, 22.1], [4.522, 6.994, 18.428], [8.219, 2.83, 15.289], [0.121, 8.377, 17.686], [4.822, 10.007, 21.495], [0.534, 1.257, 24.75], [8.726, 0.966, 19.736], [5.522, 1.711, 19.232], [9.522, 8.742, 13.151], [5.636, 3.391, 17.058], [1.574, 3.004, 23.902], [0.533, 8.251, 24.749], [7.503, 9.936, 20.376], [1.257, 10.061, 20.28], [2.771, 4.85, 20.192], [1.656, 9.714, 18.347], [2.322, 3.025, 22.02], [7.861, 2.584, 10.013], [1.664, 0.873, 16.347], [3.045, 8.686, 16.328], [5.668, 4.695, 19.305], [0.237, 2.748, 17.015], [5.566, 8.667, 15.551], [1.053, 8.051, 14.414], [5.559, 2.642, 10.041], [9.86, 6.652, 19.272], [6.337, 5.873, 16.573], [1.674, 6.957, 18.236], [1.336, 4.98, 16.886], [8.718, 4.842, 17.578], [5.13, 4.288, 14.9], [7.708, 10.483, 14.258], [5.103, 5.452, 17.87], [10.353, 6.807, 16.305], [10.359, 9.579, 11.111], [4.577, 2.064, 17.88], [8.232, 0.85, 17.703], [4.69, 3.7, 12.275], [6.842, 8.351, 12.888], [8.275, 5.618, 14.432]]}, "notes_on_the_results": {"known_limit": "Where our DFT code holds a lanthanide's 4f shell in the core, it uses pslibrary's PAW files with an added f projector. That projector was set by agreement with VASP, so a repeat in VASP isn't wholly independent. "}, "run_times": ["melt and quench of 2 cells with the learned potential PET-MAD, 64 runs (167 atoms): 3,159 to 6,174 s each on 4 vCPUs (AMD EPYC).", "r²SCAN relaxation in our DFT code, 128 runs (167 atoms): 173 to 892 s each on 16 vCPUs (AMD EPYC, Intel Xeon).", "HSE06 single point in our DFT code, 4 runs (167 atoms): 528 to 905 s each on 16 vCPUs (AMD EPYC)."]}